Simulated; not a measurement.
{"formula": "Ba6PtSb2N", "space_group": "P2_1/c", "property": "Bader charges", "method": {"name": "r²SCAN+rVV10, with Bader's analysis of the density", "program": "our DFT code", "known_error": "In our tests on over 100 crystals, our DFT code's and VASP's mean charges of an element differed by 0.01 e in the median, and by about 0.3 e at most, in perchlorates, where our DFT code's match a calculation with all the electrons."}, "notes": ["A Bader charge is not an oxidation state: in a salt it's usually smaller, and in an alloy it also counts how the atoms share the space.", "Our own script averages the atoms' charges, and gives any maximum of the density on a bond between two like atoms of a non-metal or metalloid to those atoms.", "Electrons between the atoms, as in an electride, count as an atom's unless the density has a maximum there.", "The values leave out spin–orbit coupling."], "caution": "The crystal's structure or ground state is in some doubt; see the notes after the results.", "values": {"mean_charges_e": {"Ba": 1.21, "Pt": -1.65, "Sb": -1.89, "N": -1.84}, "mean_basin_volumes_Å3": {"Ba": 31.2, "Pt": 40.3, "Sb": 59.8, "N": 20.8}}, "structure": {"cell": {"a": 7.748, "b": 8.415, "c": 13.7, "beta": 124.52}, "sites": [["Ba", "4e", 0.1639, 0.1842, 0.4561], ["Ba", "4e", 0.2803, 0.7128, 0.4572], ["Ba", "4e", 0.3495, 0.0246, 0.265], ["Pt", "2a", 0, 0, 0], ["Sb", "4e", 0.2207, 0.0732, 0.7508], ["N", "2d", 0.5, 0, 0.5]], "relaxed_in": "r²SCAN+rVV10", "starting_structure": "a calculated one from the Alexandria database"}, "ground_state": {"method": "r²SCAN+rVV10", "program": "our DFT code", "energy_above_hull_meV_per_atom": 91, "magnetic_order": "ferromagnetic", "kind_of_order_is_decided_in_this_method": false}, "notes_on_the_results": {"notes": ["The remaining notes are on the crystal's structure and ground state.", "The magnetic order is undecided, since the lowest states are too close to rank with confidence. DFT often gives a metal weak moments that the real one lacks, so this one's may not be real."]}, "run_times": {"this_property": ["Our DFT code, r²SCAN+rVV10 single point with Bader charges (20 atoms, 126 k-points, spin-polarised): 2.5 min on 16 vCPUs (Intel Xeon)."]}}